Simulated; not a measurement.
{"formula": "MgSO4", "space_group": "Pmn2_1", "property": "Bader charges", "method": {"name": "r²SCAN, with Bader's analysis of the density", "program": "our DFT code", "known_error": "In our tests on over 100 crystals, our DFT code's and VASP's mean charges of an element differed by 0.01 e in the median, and by about 0.3 e at most, in perchlorates, where our DFT code's match a calculation with all the electrons."}, "notes": ["A Bader charge is not an oxidation state: in a salt it's usually smaller, and in an alloy it also counts how the atoms share the space.", "Our own script averages the atoms' charges, and gives any maximum of the density on a bond between two like atoms of a non-metal or metalloid to those atoms.", "The remaining notes are on the crystal's structure and ground state.", "The gap in r²SCAN is typically 20 to 30% too narrow, by our tests."], "values": {"mean_charges_e": {"Mg": 1.8, "S": 4.11, "O": -1.48}, "mean_basin_volumes_Å3": {"Mg": 5.0, "S": 3.3, "O": 14.0}}, "structure": {"cell": {"a": 5.907, "b": 4.701, "c": 4.624}, "sites": [["Mg", "2a", 0, 0.0736, 0], ["S", "2a", 0, 0.6669, 0.4279], ["O", "2a", 0, 0.3723, 0.3324], ["O", "2a", 0, 0.6952, 0.7425], ["O", "4b", 0.1992, 0.8221, 0.3021]], "relaxed_in": "r²SCAN", "starting_structure": "a calculated one from the Open Quantum Materials Database"}, "ground_state": {"method": "r²SCAN", "program": "our DFT code", "energy_above_hull_meV_per_atom": 27, "magnetic_order": "none"}, "notes_on_the_results": {"notes": ["The remaining notes are on the crystal's structure and ground state.", "The crystal lies 27 meV per atom above another structure of this formula, a measured one (COD 2300128) in space group Cmcm."]}, "run_times": {"this_property": ["Our DFT code, r²SCAN single point with Bader charges (12 atoms, 300 k-points): 27 s on 4 vCPUs (Intel Xeon)."]}}